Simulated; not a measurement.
{"formula": "Rb3SrCe2O6", "space_group": "C2/m", "property": "Bader charges", "method": {"name": "r²SCAN+U (U = 1 eV on Ce), with Bader's analysis of the density", "program": "our DFT code", "known_error": "In our tests on over 100 crystals, our DFT code's and VASP's mean charges of an element differed by 0.01 e in the median, and by about 0.3 e at most, in perchlorates, where our DFT code's match a calculation with all the electrons."}, "notes": ["A Bader charge is not an oxidation state: in a salt it's usually smaller, and in an alloy it also counts how the atoms share the space.", "Our own script averages the atoms' charges, and gives any maximum of the density on a bond between two like atoms of a non-metal or metalloid to those atoms.", "Electrons between the atoms, as in an electride, count as an atom's unless the density has a maximum there.", "The remaining notes are on the crystal's structure and ground state.", "r²SCAN+U can choose the wrong magnetic order, or give one to a crystal that really has none."], "caution": "The crystal's structure or ground state is in some doubt; see the notes after the results.", "values": {"mean_charges_e": {"Rb": 0.81, "Sr": 1.56, "Ce": 2.19, "O": -1.39}, "mean_basin_volumes_Å3": {"Rb": 24.6, "Sr": 17.2, "Ce": 17.3, "O": 16.7}}, "structure": {"cell": {"a": 6.324, "b": 10.948, "c": 6.854, "beta": 107.91}, "sites": [["Rb", "2a", 0, 0, 0], ["Rb", "4g", 0, 0.3369, 0], ["Sr", "2d", 0, 0.5, 0.5], ["Ce", "4h", 0, 0.1668, 0.5], ["O", "4i", 0.2032, 0, 0.6807], ["O", "8j", 0.2395, 0.3212, 0.6822]], "relaxed_in": "r²SCAN+U (U = 1 eV on Ce)", "starting_structure": "a guess, made by putting other elements into another crystal's structure, and relaxing or resizing it with learned potentials"}, "ground_state": {"method": "r²SCAN+U", "program": "our DFT code", "energy_above_hull_meV_per_atom": 0, "magnetic_order": "ferromagnetic", "kind_of_order_is_decided_in_this_method": false}, "notes_on_the_results": {"notes": ["The remaining notes are on the crystal's structure and ground state.", "The magnetic order is undecided, since the lowest states are too close to rank with confidence.", "The ground state's Fermi level lies less than 0.1 eV above a gap of about 2.4 eV, with 1 electron between them for every 12 atoms, and less than 0.1 eV below a gap of about 1.0 eV, with 1 hole between them for every 12 atoms.", "The crystal comes out as a metal with its U, which suits insulators: a U favours moments, and an order of charges or orbitals that would open a gap can be missed."]}, "run_times": {"this_property": ["Our DFT code, r²SCAN+U single point with Bader charges (12 atoms, 8×8×8 k-mesh, spin-polarised): 1.7 min on 16 vCPUs (AMD EPYC)."]}}